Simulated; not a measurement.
{"film": "Rh", "face": "Rh(111)", "precursor": "Rh(MeCp)(chd)", "co_reactants": ["HCOOH"], "abbreviations": {"MeCpH": "1-methylcyclopentadiene, C6H8", "MeCp": "methylcyclopentadienyl, C6H7", "chd": "1,3-cyclohexadiene, C6H8", "C6H6": "benzene, C6H6"}, "about": "A calculated cycle of thermal atomic layer deposition (ALD), in growth on one face of the film itself, so it says nothing of nucleation on another material. Its values are calculated, and use a measurement only where they say so. The precursor and the process may never have been tried, and volatility wasn't calculated. * marks an adsorbed species, (g) a gas and (s) a solid. Formulas show which atoms are joined, and no multiple bonds.", "caveat": "In rev-vdW-DF2's tests of this slab with Cl, CO and an adatom, a finer k-mesh than the energies' moved an energy of adsorption by up to 0.01 eV (0.6%), a wider cell (where the site was the same) by 0.04 eV (2.1%), and more held layers by 0.06 eV (3.0%), where the percentages are of those energies' mean size. The clean slab has no moment in rev-vdW-DF2, but r²SCAN+rVV10 has a magnetic state that is 3 meV an atom lower, which isn't used.", "series": ["Thermal ALD on Rh(111) with HCOOH, in which the metal's precursor changes", "Thermal ALD on Rh(111) from Rh(MeCp)(chd), in which the co-reactant changes", "Thermal ALD from Rh(MeCp)(chd) and HCOOH, in which the film or its face changes"], "conditions": "Rh(MeCp)(chd) at 10 Pa for 2 s, then HCOOH at 100 Pa for 10 s, each followed by 5 s in vacuum.", "method": {"slab": "The slab was cut from the crystal at rev-vdW-DF2's lattice (a = 3.811 Å), and is 6.6 Å thick, with its lowest 50% of atoms held.", "dft": "Plane-wave PAW DFT in our DFT code. Each adsorbed fragment and each step was calculated alone on a slab about 11 to 14 Å wide. Learned potentials proposed poses and paths, and rev-vdW-DF2 gave the structures and the adsorbates' harmonic vibrations. r²SCAN+rVV10, optB88-vdW and RPBE are single points on those. optB88-vdW is close kin to rev-vdW-DF2, so their agreement shows little. RPBE has no dispersion, and can leave a molecule unbound on those structures, which acts as a false barrier to its landing, so its kinetics means little for bulky precursors. r²SCAN+rVV10 would make this slab a magnet, so for states with a moment it ran without spin, and rev-vdW-DF2's change with spin was added. ", "network": "The steps were listed by rule: the loss of each ligand, the scissions of small fragments, chosen transfers of H and of ligands, and the ways to volatile products. A step outside that list may be faster. A metal complex or silane that any of our cycles doses is taken only in the pose in which it lands, even where a step makes it on the face. Some have a form that is lower by 0.2 to about 2 eV, so such a step can be far too slow. A larger ligand breaks down only by the one or two routes that a rough search with the learned potential PET-MAD found easiest, and takes H in one order. That choice matters: for one Ru precursor, adding other cycles' carbon fragments cut the growth 7 to 600 times, and the precursor's own deposition thousands of times.", "rates": "Harmonic transition-state theory, on the adsorbates' own modes less a saddle's lowest, with those under 50 cm⁻¹ raised to that, and ideal gases with their full entropy. There's no tunnelling, and equivalent paths count once. Diffusion and a molecule's landing in its adsorbed state are assumed to have no barrier. An atom joins or leaves a solid, with no barrier, as a bare adatom. On a flat face a lone one usually lies well above the solid, so the last ligand may leave more easily at a real step or island. A metal atom can also do so with one of the face's O, as at a kink, and in a further run with one halogen. Either can give etching, which may or may not be real. Where DFT's layers of a compound film's own elements, or of Al or Zn, gather into islands, atoms also pass straight between those and the solids, which can speed etching as well as growth, though a step's values are a lone adatom's. Other atoms first have to leave theirs.", "simulation": "Our own mean-field rate equations, with 15 sites a nm² and nothing fitted to measurements, ran from the clean face for up to 100 cycles. Residues can go on building up for thousands, so even a growth that isn't marked as still changing may later fall, or stop. By-products never return, one with a metal, Si or B but no C or H leaves no faster than its vapour pressure in that functional allows (where it isn't also a reactant, and the calculated solids and 100 Pa of O2 can make it up; RPBE's is often many powers of ten above the others', and can give false etching), and the face keeps its structure. In a cycle, residues stay on top and block the face, and a solid that their chemical potentials favour is only noted. The precursor was also run by itself, on the steps that all its cycles on this face share, and once more with its metal's carbides, nitrides, oxides and phosphides free to grow and one atomic layer of the film within reach. Any carbon of its own can also become graphite, with no barrier, in a third such run, and in no other. In those three its own O, and its N except on a nitride, are crowded as its other fragments are. No other solid has a surface of its own, so the model can miss the growth of an oxide that ends a real window. The cycles ended sooner only where they repeated exactly, or were very slow to integrate. Any others are marked as still changing if their deposit varied by over 5% plus 0.005 atoms a nm² in the last 30, unless they swing. A swing's mean can depend on the time steps. Bare foreign adatoms that are under 1e-20 a site name no solid, unless the face also holds islands of them, or bare carbon chains.", "crowding": "A fragment's binding weakens as in DFT's layers of it, or of one with the same two or more atoms other than H, and steeply beyond the densest, which a small cell can make too sharp for a large ligand. Any other, and NH3, is raised by the layer's spreading pressure times its van der Waals footprint, and if it's volatile by at most its binding. Any attraction in DFT's layers is left out, unless single atoms gather into islands. A gas with a calculated vapour pressure counts as volatile above 1e-4 Pa, a sharp switch that can itself start or stop the growth. Only this cycle's own layers lend their curves, so another cycle on this face may crowd the same fragment differently. A molecule that may lie on top of the layer takes almost no room, so one that evaporates slowly can pile up past a layer. A metal complex's saddle is raised as its reactants are, and any other by the mean of its two sides. There are no hydrogen bonds between unlike species, so NH3 and H2O are hindered too much. In 5678 of our rev-vdW-DF2 calculations of a fragment or a saddle in a layer of another, made after this rule was chosen, the mean rise was 0.52 eV, and 0.80 eV by this rule, whose mean error was 0.50 eV (77% of the rises' mean size). 40% of those layers were of O, CO, Cl or F, and 75% on pure metals. A full layer can jam, since a step's products need their whole size in it, which can give a false lack of growth. Growth can be very sensitive to those sizes: making one residue 7% smaller cut one cycle's a hundredfold, and giving fragments that differ only in H their own sizes, in place of one, moved some onsets by over 200 K, in several functionals alike. The model also assumes that H crowds only H, that bare metal atoms crowd only each other, that a co-reactant's own O, N, halogen, Si, B, Al or Zn species crowd only each other (but for O beside a halide or oxide precursor), and that all the rest crowd each other. In DFT's layers those groups do crowd each other. The assumption stands in for a real layer's defects and for reactions on top of it, so the groups' amounts can add up to more than a real face holds. One further run has a single group. Where a layer was calculated in two cells, and its lone fragment binds more strongly in the wider one than in the narrower, that gain is left out, as is any smaller repulsion."}, "checks_against_measurements": ["This model missed our pass mark against published processes (70% of each outcome right, and temperatures within 50 K, better than guessing their median and 75% in order). So did an earlier version, whose cases guided its changes. It ran at its own doses, on flat faces, and is fitted to no case, but wasn't built blind to any. Growth counted, self-limited or not, at any temperature that the paper tried, unless one foreign solid stayed favoured. The figures are rev-vdW-DF2's. Its new cases are too few for a pass. Of 6 processes that grew the metal, it grew it in 3, but all of those are just old cases with one more dose. In 6 that grew an oxide or a nitride, it grew no metal, but nothing else either. For 7 precursors, its temperatures of decomposition were a mean 219 K from the published ones (42% of the absolute temperature; +162 K with its sign), or 120 K (23%; +40 K) if their carbon can become graphite, against 85 K for guessing their median. Many of the published ones are only upper bounds, and one is disputed. On the old cases, which are no test of the changes, it grew the metal in 19 of the 24 that did (RPBE in 4, and rev-vdW-DF2 in 2 if every adsorbate crowds every other), and wrongly in 3 of the 11 that didn't. It was off by 78 K (16%; +58 K) in 18 lowest reported temperatures of growth, against 47 K for guessing, and by 267 K (50%; +255 K) in 8 of decomposition, or 126 K (24%; +37 K) with graphite, against 86 K. Temperatures outside 50 to 650 °C count as those ends, and without graphite 9 of the 15 precursors didn't decompose below 650 °C. Most of the processes that grew the metal burn the ligands of Ru, Rh or Ir, and none confirms the model's growth from a chloride, or of a silicide or an aluminide.", "Against the tabulated enthalpies of 26 whole reactions of 12 precursors (halides, carbonyls and RuO₄), for each molecule of precursor, the mean absolute error was 1.57 eV (47% of the mean size) in rev-vdW-DF2, 1.59 (47%) in r²SCAN+rVV10, 1.94 (57%) in optB88-vdW and 1.76 (52%) in RPBE. Every one was too far uphill in every method, so the methods' spread doesn't show this error. VASP repeated three of them in all but RPBE, and was a further 0.05 to 0.36 eV uphill (2% to 13% of the error). In rev-vdW-DF2, 93 differences between them of over 0.3 eV (5.1 on average) were 15% off, and 95% had the right sign. So rev-vdW-DF2 missed our pass mark (0.5 eV and 15%). For 3 that burn two precursors' ligands, the mean absolute error was 5.53 eV (8.9% of the mean size) in rev-vdW-DF2, 4.46 (7.1%) in r²SCAN+rVV10, 5.67 (9.1%) in optB88-vdW and 4.88 (7.8%) in RPBE. So rev-vdW-DF2 missed our pass mark (the same).", "Against 15 barriers of small molecules on Ru, Rh, Ir and NiAl, derived from measurements (three are those of functionals that match molecular beams, one of them RPBE), the mean absolute error was 0.41 eV (46% of the mean size) in rev-vdW-DF2, 0.50 (55%) in r²SCAN+rVV10, 0.35 (39%) in optB88-vdW and 0.16 (18%) in RPBE. On average rev-vdW-DF2 put the 7 from the gas 0.56 eV (77%) too low, the 5 splittings on the surface 0.29 eV (31%) too low and the 3 recombinations 0.28 eV (22%) too high. In rev-vdW-DF2, 29 differences between them of over 0.2 eV (0.87 on average) were 58% off, and 86% had the right sign. So rev-vdW-DF2 missed our pass mark (0.2 eV and 25%, with differences under 50% off and 85% right in sign). RPBE met it. Trends between faces are barely tested. No measured case had a halogen, a precursor or a large ligand, or was on Mo or a silicide.", "Against 9 binding energies of H, O and small molecules on Ru, Rh and Ir, derived from measurements, the mean absolute error was 0.33 eV (29% of the mean size) in rev-vdW-DF2, 0.49 (43%) in r²SCAN+rVV10, 0.33 (29%) in optB88-vdW and 0.29 (25%) in RPBE. In rev-vdW-DF2, all of them were too strong. RPBE's error is mostly that of NH₃ and two alkanes, which it binds too weakly or not at all. In rev-vdW-DF2, 7 differences between them of over 0.2 eV (0.61 on average) were 25% off, and 100% had the right sign. So rev-vdW-DF2 missed our pass mark (0.2 eV and 25%, with differences under 50% off and 85% right in sign). Trends between faces are barely tested. No measured case had a halogen, a precursor or a large ligand, or was on Mo or a compound."], "this_network": {"fragments": 84, "steps": {"with a saddle": 118, "with no saddle on their lowest proposed path": 1, "with an estimated top": 1}, "layers": 13}, "how_steps_are_given": "Each functional's list is the reaction energy and the barrier (electronic, in eV), and log10 of the rate constant per second at 200, 300 and 400 °C. All are for the bare face, and count from reactants that lie apart, so crowding changes them. A rate is the constant times each reactant's coverage, and a landing's is for one site at its dose's pressure. The bonds and the prefactor are rev-vdW-DF2's, and the prefactor goes with the electronic barrier at 300 °C. The lists of fastest steps rank only scissions, chosen transfers and desorption, and not additions or most other reverse steps, which may be faster.", "cycle": {"simulation": "rev-vdW-DF2's at 425 °C", "outcome": "self-limited growth, with solid C favoured", "its mean cycle's balance for each Rh atom, to two figures, without traces but with side reactions, which an endless supply of gas can make huge": "Rh(MeCp)(chd)(g) + 520000 HCOOH(g) → Rh(s) + 0.54 C6H6(g) + 510000 CO2(g) + 7800 CO(g) + 510000 H2(g) + 7800 H2O(g)", "route": "One closed route along that cycle's net flows, for one unit of Rh. Others run beside it, so its net reaction needn't be the balance.", "net": {"reaction": "Rh(MeCp)(chd)(g) + 12 HCOOH(g) → Rh(s) + 24 CO(g) + 39/2 H2(g)", "electronic energy, and free energy at 200, 300 and 400 °C with each gas at 1 bar, in eV": {"rev-vdW-DF2": [29.35, 3.98, -0.25, -4.5], "r²SCAN+rVV10": [31.97, 6.61, 2.38, -1.88], "optB88-vdW": [27.19, 1.83, -2.4, -6.65], "RPBE": [25.02, -0.35, -4.57, -8.83]}, "agreement": "The functionals disagree on the sign at 300 °C, where they differ by up to 6.95 eV, or 290% of its mean size.", "by_other_methods": {"about": "Enthalpy at 298 K, partly from measurement. The gases and the solid's free atoms are in each method, in Gaussians, with rev-vdW-DF2's vibrations. The atoms condense by their elements' measured enthalpies of sublimation (CRC Handbook, 2000), and a compound forms from its elements in rev-vdW-DF2. It has no spin–orbit coupling, whose lowering of a heavy atom would put deposition further downhill. No rate or simulation uses it. Against the tabulated enthalpies of 12 reductions of gaseous halides and oxides by H₂, the mean absolute error was 0.46 eV (20% of the mean size) in ωB97M-V, 0.55 (23%) in ωB97M(2) and 0.35 (15%) in CCSD(T). So ωB97M-V missed our pass mark (0.5 eV and 15%). On the 26 reactions by which the slabs' methods were checked, the mean absolute error was 0.72 eV (21% of the mean size) in ωB97M-V, 0.85 (25%) in ωB97M(2) and 0.32 (9.4%) in CCSD(T). On the 3 that burn ligands, the mean absolute error was 1.68 eV (2.7% of the mean size) in ωB97M-V, 1.68 (2.7%) in ωB97M(2) and 0.32 (2.1%) in CCSD(T) (on the 1 that gave a value). No scored case had Rh or Ir.", "enthalpy_at_25_°C_eV": {"CCSD(T)": 16.9, "ωB97M-V": 18.25, "ωB97M(2)": 18.11}}}, "doses": [{"dose": "Rh(MeCp)(chd)", "sum": "Rh(MeCp)(chd)(g) + C* → Rh(s) + CCHCHCHC* + 2 CCHCHC* + 4 H2(g)", "steps": [{"step": "Rh(MeCp)(chd)(g) → Rh(MeCp)(chd)*", "rev-vdW-DF2": [-1.35, 0.0, 3.7, 3.7, 3.6], "r²SCAN+rVV10": [-1.73, 0.0, 3.7, 3.7, 3.6], "optB88-vdW": [-1.36, 0.0, 3.7, 3.7, 3.6], "RPBE": [0.51, 0.51, -6.1, -5.1, -4.3]}, {"step": "Rh(MeCp)(chd)* → Rh(cyclo[C(CH2)CHCHCHCH])(chd)* + H*", "rev-vdW-DF2": [-2.24, 0.35, 10.3, 10.7, 11.1], "r²SCAN+rVV10": [-2.54, 0.31, 10.7, 11.1, 11.4], "optB88-vdW": [-2.16, 0.45, 9.2, 9.9, 10.3], "RPBE": [-1.04, 0.53, 8.4, 9.1, 9.7], "bonds_at_the_saddle": "C–H 1.43 Å", "log10_prefactor": 13.8}, {"step": "Rh(cyclo[C(CH2)CHCHCHCH])(chd)* → Rh(chd)* + cyclo[C(CH2)CHCHCHCH]*", "note": "Its lowest proposed path had no saddle. Any further barrier is the height of a pose on that path over the lowest one.", "rev-vdW-DF2": [-0.29, 0.21, 10.7, 11.1, 11.3], "r²SCAN+rVV10": [-0.23, 0.2, 10.8, 11.1, 11.4], "optB88-vdW": [-0.29, 0.21, 10.7, 11.1, 11.3], "RPBE": [-0.85, 0.18, 11.0, 11.3, 11.6], "log10_prefactor": 12.9}, {"step": "Rh(chd)* → Rh(cyclo[CH2CHCHCHCHCH])* + H*", "rev-vdW-DF2": [-0.45, 0.58, 6.8, 7.7, 8.3], "r²SCAN+rVV10": [-0.64, 0.51, 7.5, 8.3, 8.8], "optB88-vdW": [-0.33, 0.63, 6.2, 7.2, 7.9], "RPBE": [0.3, 1.04, 1.8, 3.5, 4.8], "bonds_at_the_saddle": "C–H 1.18 Å", "log10_prefactor": 12.7}, {"step": "Rh(cyclo[CH2CHCHCHCHCH])* → Rh* + cyclo[CH2CHCHCHCHCH]*", "note": "Its top is the highest of several saddles.", "rev-vdW-DF2": [-0.04, 0.8, 4.4, 5.8, 6.9], "r²SCAN+rVV10": [-0.05, 0.88, 3.5, 5.1, 6.2], "optB88-vdW": [-0.01, 0.79, 4.4, 5.9, 6.9], "RPBE": [0.1, 0.73, 5.1, 6.4, 7.3], "bonds_at_the_saddle": "Rh–C 2.10 Å", "log10_prefactor": 12.8}, {"step": "cyclo[CH2CHCHCHCHCH]* → C6H6* + H*", "rev-vdW-DF2": [-0.6, 0.34, 10.4, 10.8, 11.2], "r²SCAN+rVV10": [-0.66, 0.33, 10.4, 10.9, 11.2], "optB88-vdW": [-0.53, 0.43, 9.5, 10.1, 10.5], "RPBE": [-0.47, 0.44, 9.3, 10.0, 10.4], "bonds_at_the_saddle": "C–H 1.51 Å", "log10_prefactor": 13.8}, {"step": "cyclo[C(CH2)CHCHCHCH]* → cyclo[C(CH)CHCHCHCH]* + H*", "rev-vdW-DF2": [0.47, 0.96, 4.2, 5.7, 6.8], "r²SCAN+rVV10": [0.44, 0.96, 4.2, 5.7, 6.8], "optB88-vdW": [0.59, 1.08, 2.9, 4.7, 5.9], "RPBE": [0.59, 1.08, 2.9, 4.7, 5.9], "bonds_at_the_saddle": "C–H 1.65 Å", "log10_prefactor": 14.2}, {"step": "C6H6* → cyclo[CCHCHCHCHCH]* + H*", "rev-vdW-DF2": [0.63, 1.13, 3.0, 4.9, 6.2], "r²SCAN+rVV10": [0.56, 1.11, 3.2, 5.1, 6.4], "optB88-vdW": [0.72, 1.22, 2.1, 4.1, 5.5], "RPBE": [0.7, 1.21, 2.2, 4.2, 5.6], "bonds_at_the_saddle": "C–H 1.72 Å", "log10_prefactor": 14.8}, {"step": "cyclo[C(CH)CHCHCHCH]* → cyclo[C(C)CHCHCHCH]* + H*", "rev-vdW-DF2": [-0.03, 0.57, 8.2, 9.1, 9.7], "r²SCAN+rVV10": [-0.13, 0.51, 8.8, 9.6, 10.1], "optB88-vdW": [0.06, 0.65, 7.3, 8.4, 9.1], "RPBE": [0.05, 0.63, 7.5, 8.5, 9.2], "bonds_at_the_saddle": "C–H 1.58 Å", "log10_prefactor": 14.1}, {"step": "cyclo[CCHCHCHCHCH]* → cyclo[CCCHCHCHCH]* + H*", "rev-vdW-DF2": [0.38, 1.03, 4.0, 5.8, 7.1], "r²SCAN+rVV10": [0.47, 1.14, 2.8, 4.8, 6.2], "optB88-vdW": [0.28, 0.94, 5.0, 6.6, 7.8], "RPBE": [-0.12, 0.56, 9.0, 9.9, 10.6], "bonds_at_the_saddle": "C–H 1.47 Å", "log10_prefactor": 14.8}, {"step": "cyclo[CCCHCHCHCH]* → CCHCHCHCHC*", "rev-vdW-DF2": [-0.56, 0.77, 5.6, 6.9, 7.9], "r²SCAN+rVV10": [-0.77, 0.78, 5.4, 6.8, 7.8], "optB88-vdW": [-0.36, 0.84, 4.8, 6.3, 7.3], "RPBE": [-0.05, 0.8, 5.2, 6.6, 7.6], "bonds_at_the_saddle": "C–C 1.95 Å", "log10_prefactor": 13.7}, {"step": "cyclo[C(C)CHCHCHCH]* → cyclo[C(C)CCHCHCH]* + H*", "rev-vdW-DF2": [0.6, 1.14, 3.0, 4.9, 6.2], "r²SCAN+rVV10": [0.61, 1.19, 2.4, 4.4, 5.8], "optB88-vdW": [0.59, 1.13, 3.1, 5.0, 6.3], "RPBE": [0.45, 1.01, 4.3, 6.0, 7.2], "bonds_at_the_saddle": "C–H 1.63 Å", "log10_prefactor": 14.9}, {"step": "cyclo[C(C)CCHCHCH]* → CCHCHCHCC*", "rev-vdW-DF2": [-0.41, 0.73, 6.2, 7.6, 8.5], "r²SCAN+rVV10": [-0.42, 0.79, 5.5, 7.0, 8.0], "optB88-vdW": [-0.47, 0.71, 6.4, 7.7, 8.6], "RPBE": [-0.63, 0.57, 7.9, 9.0, 9.7], "bonds_at_the_saddle": "C–C 1.94 Å", "log10_prefactor": 13.9}, {"step": "CCHCHCHCHC* → CCHCHCCHC* + H*", "rev-vdW-DF2": [0.15, 0.88, 6.1, 7.5, 8.4], "r²SCAN+rVV10": [0.08, 0.96, 5.3, 6.8, 7.8], "optB88-vdW": [0.28, 0.93, 5.6, 7.1, 8.1], "RPBE": [0.29, 0.82, 6.7, 8.0, 8.9], "bonds_at_the_saddle": "C–H 1.54 Å", "log10_prefactor": 15.2}, {"step": "CCHCHCCHC* → CCHCHC* + CHC*", "rev-vdW-DF2": [0.28, 1.46, -1.2, 1.5, 3.3], "r²SCAN+rVV10": [0.19, 1.47, -1.3, 1.4, 3.2], "optB88-vdW": [0.33, 1.51, -1.7, 1.0, 2.9], "RPBE": [0.28, 1.5, -1.6, 1.1, 3.0], "bonds_at_the_saddle": "C–C 1.95 Å", "log10_prefactor": 14.3}, {"step": "CCHCHCHCC* → CCHCHCHC* + C*", "rev-vdW-DF2": [-0.44, 0.83, 4.7, 6.1, 7.1], "r²SCAN+rVV10": [-0.67, 0.8, 4.9, 6.3, 7.3], "optB88-vdW": [-0.29, 0.92, 3.7, 5.3, 6.4], "RPBE": [-0.06, 0.98, 3.0, 4.7, 6.0], "bonds_at_the_saddle": "C–C 1.97 Å", "log10_prefactor": 13.4}, {"step": "C* + H* → CH*", "rev-vdW-DF2": [-0.28, 0.74, 5.5, 6.9, 7.8], "r²SCAN+rVV10": [-0.17, 0.82, 4.7, 6.2, 7.3], "optB88-vdW": [-0.35, 0.74, 5.5, 6.9, 7.9], "RPBE": [-0.37, 0.73, 5.6, 7.0, 8.0], "bonds_at_the_saddle": "C–H 1.61 Å", "log10_prefactor": 13.4}, {"step": "CHC* + CH* → CHCHC*", "rev-vdW-DF2": [0.07, 1.21, 0.1, 2.3, 3.9], "r²SCAN+rVV10": [0.16, 1.35, -1.4, 1.2, 2.9], "optB88-vdW": [0.0, 1.17, 0.5, 2.7, 4.2], "RPBE": [0.01, 1.19, 0.3, 2.5, 4.1], "bonds_at_the_saddle": "C–C 2.00 Å", "log10_prefactor": 13.0}, {"step": "CHCHC* + C* → CCHCHC*", "rev-vdW-DF2": [-0.54, 0.99, 2.3, 4.2, 5.5], "r²SCAN+rVV10": [-0.39, 1.15, 0.7, 2.8, 4.3], "optB88-vdW": [-0.56, 1.0, 2.2, 4.1, 5.4], "RPBE": [-0.59, 0.99, 2.4, 4.2, 5.5], "bonds_at_the_saddle": "C–C 2.08 Å", "log10_prefactor": 12.9}, {"step": "2 H* → H2*, with no saddle by assumption", "times": "4", "note": "Many starts of H2* fell apart as they relaxed on the learned potential PET-MAD, so the simulation lets it split and rejoin with no saddle, beside any path that has one. DFT didn't test that.", "reaction_energy_eV": {"rev-vdW-DF2": 0.57, "r²SCAN+rVV10": 0.62, "optB88-vdW": 0.53, "RPBE": 0.53}}, {"step": "H2* → H2(g)", "times": "4", "rev-vdW-DF2": [0.47, 0.47, 9.4, 10.2, 10.7], "r²SCAN+rVV10": [0.65, 0.65, 7.4, 8.6, 9.3], "optB88-vdW": [0.39, 0.39, 10.3, 10.9, 11.3], "RPBE": [0.22, 0.22, 12.0, 12.3, 12.6], "log10_prefactor": 14.3}, {"step": "Rh* → Rh(s)", "reaction_energy_eV": {"rev-vdW-DF2": -1.55, "r²SCAN+rVV10": -1.62, "optB88-vdW": -1.47, "RPBE": -1.36}}]}, {"dose": "HCOOH", "sum": "CCHCHCHC* + 2 CCHCHC* + 12 HCOOH(g) → 24 CO(g) + 31/2 H2(g) + C*", "steps": [{"step": "CCHCHCHC* → CHCHCHC* + C*", "rev-vdW-DF2": [0.58, 1.68, -4.7, -1.6, 0.5], "r²SCAN+rVV10": [0.44, 1.68, -4.7, -1.7, 0.5], "optB88-vdW": [0.71, 1.69, -4.8, -1.8, 0.4], "RPBE": [0.76, 1.72, -5.2, -2.0, 0.2], "bonds_at_the_saddle": "C–C 2.31 Å", "log10_prefactor": 13.1}, {"step": "CHCHCHC* → CHCHC* + CH*", "rev-vdW-DF2": [0.0, 0.92, 3.6, 5.3, 6.4], "r²SCAN+rVV10": [-0.09, 0.96, 3.2, 4.9, 6.1], "optB88-vdW": [0.0, 0.94, 3.4, 5.1, 6.3], "RPBE": [-0.01, 0.94, 3.5, 5.1, 6.3], "bonds_at_the_saddle": "C–C 1.94 Å", "log10_prefactor": 13.4}, {"step": "CCHCHC* → CHCHC* + C*", "times": "2", "rev-vdW-DF2": [0.54, 1.53, -2.7, 0.0, 2.0], "r²SCAN+rVV10": [0.39, 1.54, -2.8, 0.0, 1.9], "optB88-vdW": [0.56, 1.56, -3.1, -0.3, 1.7], "RPBE": [0.59, 1.58, -3.3, -0.4, 1.6], "bonds_at_the_saddle": "C–C 2.08 Å", "log10_prefactor": 13.5}, {"step": "HCOOH(g) → HCOOH*", "times": "12", "rev-vdW-DF2": [-0.74, 0.0, 5.1, 5.0, 5.0], "r²SCAN+rVV10": [-0.93, 0.0, 5.1, 5.0, 5.0], "optB88-vdW": [-0.77, 0.0, 5.1, 5.0, 5.0], "RPBE": [-0.09, 0.0, 2.2, 2.2, 2.2]}, {"step": "CHCHC* → CHC* + CH*", "times": "3", "rev-vdW-DF2": [-0.07, 1.14, 2.0, 4.1, 5.5], "r²SCAN+rVV10": [-0.16, 1.19, 1.5, 3.6, 5.1], "optB88-vdW": [0.0, 1.17, 1.7, 3.8, 5.2], "RPBE": [-0.01, 1.18, 1.6, 3.7, 5.2], "bonds_at_the_saddle": "C–C 2.00 Å", "log10_prefactor": 14.1}, {"step": "HCOOH* → HCOO* + H*", "times": "12", "rev-vdW-DF2": [-0.62, 0.4, 10.5, 11.0, 11.3], "r²SCAN+rVV10": [-0.79, 0.4, 10.6, 11.0, 11.3], "optB88-vdW": [-0.61, 0.41, 10.4, 10.9, 11.2], "RPBE": [-0.42, 0.46, 9.9, 10.4, 10.9], "bonds_at_the_saddle": "O–H 1.58 Å", "log10_prefactor": 14.5}, {"step": "HCOO* → HCO* + O*", "times": "12", "rev-vdW-DF2": [0.29, 1.15, 0.7, 2.8, 4.2], "r²SCAN+rVV10": [0.28, 1.17, 0.5, 2.6, 4.1], "optB88-vdW": [0.36, 1.21, 0.2, 2.3, 3.8], "RPBE": [0.52, 1.4, -1.9, 0.6, 2.4], "bonds_at_the_saddle": "C–O 1.78 Å", "log10_prefactor": 12.9}, {"step": "CHC* → CH* + C*", "times": "3", "rev-vdW-DF2": [-0.45, 0.87, 3.6, 5.2, 6.3], "r²SCAN+rVV10": [-0.57, 0.85, 3.9, 5.4, 6.5], "optB88-vdW": [-0.45, 0.86, 3.7, 5.2, 6.3], "RPBE": [-0.42, 0.87, 3.6, 5.1, 6.3], "bonds_at_the_saddle": "C–C 2.29 Å", "log10_prefactor": 12.8}, {"step": "CH* + O* → HCO*", "times": "7", "rev-vdW-DF2": [0.4, 1.68, -4.6, -1.5, 0.7], "r²SCAN+rVV10": [0.52, 1.84, -6.3, -2.9, -0.4], "optB88-vdW": [0.36, 1.69, -4.6, -1.5, 0.7], "RPBE": [0.28, 1.66, -4.4, -1.3, 0.9], "bonds_at_the_saddle": "C–O 1.81 Å", "log10_prefactor": 13.3}, {"step": "HCO* → CO* + H*", "times": "19", "rev-vdW-DF2": [-1.08, 0.34, 10.3, 10.8, 11.2], "r²SCAN+rVV10": [-1.15, 0.31, 10.7, 11.2, 11.5], "optB88-vdW": [-1.01, 0.39, 9.8, 10.4, 10.9], "RPBE": [-1.15, 0.35, 10.2, 10.8, 11.2], "bonds_at_the_saddle": "C–H 1.19 Å", "log10_prefactor": 13.9}, {"step": "C* + O* → CO*", "times": "5", "rev-vdW-DF2": [-0.96, 1.84, -6.1, -2.7, -0.3], "r²SCAN+rVV10": [-0.79, 2.03, -8.2, -4.4, -1.8], "optB88-vdW": [-1.0, 1.84, -6.1, -2.7, -0.3], "RPBE": [-1.24, 1.8, -5.7, -2.4, 0.0], "bonds_at_the_saddle": "C–O 1.86 Å", "log10_prefactor": 13.5}, {"step": "CO* → CO(g)", "times": "24", "rev-vdW-DF2": [2.1, 2.1, -5.7, -1.9, 0.7], "r²SCAN+rVV10": [2.3, 2.3, -7.8, -3.7, -0.8], "optB88-vdW": [2.0, 2.0, -4.6, -1.0, 1.5], "RPBE": [1.58, 1.58, -0.2, 2.7, 4.6], "log10_prefactor": 16.6}, {"step": "2 H* → H2*", "times": "31/2", "rev-vdW-DF2": [0.57, 0.59, 7.6, 8.9, 9.8], "r²SCAN+rVV10": [0.62, 0.63, 7.1, 8.5, 9.4], "optB88-vdW": [0.53, 0.57, 8.1, 9.3, 10.1], "RPBE": [0.53, 0.55, 8.1, 9.3, 10.1], "bonds_at_the_saddle": "H–H 1.17 Å", "log10_prefactor": 14.1}, {"step": "H2* → H2(g)", "times": "31/2", "values": "as above"}]}]}, "competing_reactions": {"fastest_steps_of_each_reactant_and_ligand": {"Rh(MeCp)(chd)*": [{"step": "Rh(MeCp)(chd)* → Rh(cyclo[C(CH2)CHCHCHCH])(chd)* + H*", "values": "as above"}, {"step": "Rh(MeCp)(chd)* → Rh(chd)* + (MeCp)*", "note": "Its top isn't a converged saddle, but is held where a learned potential's was.", "rev-vdW-DF2": [-2.11, 0.34, 8.5, 9.1, 9.5], "r²SCAN+rVV10": [-2.26, 0.36, 8.3, 8.9, 9.4], "optB88-vdW": [-2.11, 0.34, 8.5, 9.1, 9.6], "RPBE": [-1.68, 0.43, 7.6, 8.4, 8.9], "log10_prefactor": 12.1}, {"step": "Rh(MeCp)(chd)* → Rh(cyclo[CH2CHCHCHCHCH])(MeCp)* + H*", "rev-vdW-DF2": [-2.38, 0.72, 6.3, 7.4, 8.2], "r²SCAN+rVV10": [-2.69, 0.77, 5.7, 7.0, 7.8], "optB88-vdW": [-2.24, 0.74, 6.1, 7.3, 8.1], "RPBE": [-0.91, 0.61, 7.5, 8.4, 9.1], "bonds_at_the_saddle": "C–H 1.48 Å", "log10_prefactor": 13.8}, {"step": "Rh(MeCp)(chd)* → Rh(MeCp)(chd)(g)", "rev-vdW-DF2": [1.35, 1.35, 3.0, 5.4, 7.1], "r²SCAN+rVV10": [1.73, 1.73, -1.1, 2.1, 4.3], "optB88-vdW": [1.36, 1.36, 2.8, 5.3, 7.0], "RPBE": [-0.51, 0.0, 13.0, 13.1, 13.1], "log10_prefactor": 17.3}], "HCOOH*": [{"step": "HCOOH* → HCOO* + H*", "values": "as above"}, {"step": "HCOOH* → HCOOH(g)", "rev-vdW-DF2": [0.74, 0.74, 9.0, 10.2, 11.1], "r²SCAN+rVV10": [0.93, 0.93, 6.9, 8.5, 9.6], "optB88-vdW": [0.77, 0.77, 8.6, 9.9, 10.8], "RPBE": [0.09, 0.09, 13.0, 13.1, 13.1], "log10_prefactor": 16.7}, {"step": "HCOOH* → COOH* + H*", "rev-vdW-DF2": [-0.59, 0.46, 8.2, 9.0, 9.6], "r²SCAN+rVV10": [-0.75, 0.41, 8.8, 9.5, 10.0], "optB88-vdW": [-0.5, 0.49, 7.8, 8.7, 9.3], "RPBE": [-0.41, 0.62, 6.5, 7.6, 8.3], "bonds_at_the_saddle": "C–H 1.15 Å", "log10_prefactor": 13.0}], "(MeCp)*": [{"step": "(MeCp)* → cyclo[C(CH2)CHCHCHCH]* + H*", "rev-vdW-DF2": [-0.42, 0.38, 10.3, 10.8, 11.2], "r²SCAN+rVV10": [-0.51, 0.34, 10.8, 11.2, 11.5], "optB88-vdW": [-0.34, 0.47, 9.3, 10.0, 10.5], "RPBE": [-0.21, 0.56, 8.4, 9.3, 9.8], "bonds_at_the_saddle": "C–H 1.42 Å", "log10_prefactor": 14.1}], "chd*": [{"step": "chd* → cyclo[CH2CHCHCHCHCH]* + H*", "rev-vdW-DF2": [-0.62, 0.29, 10.2, 10.7, 11.1], "r²SCAN+rVV10": [-0.73, 0.28, 10.3, 10.8, 11.1], "optB88-vdW": [-0.52, 0.32, 9.9, 10.4, 10.8], "RPBE": [-0.45, 0.31, 10.0, 10.5, 10.9], "bonds_at_the_saddle": "C–H 1.14 Å", "log10_prefactor": 13.3}, {"step": "chd* → chd(g)", "rev-vdW-DF2": [2.4, 2.4, -7.2, -2.7, 0.4], "r²SCAN+rVV10": [2.81, 2.81, -11.5, -6.3, -2.7], "optB88-vdW": [2.3, 2.3, -6.1, -1.9, 1.1], "RPBE": [0.7, 0.7, 11.0, 12.2, 13.1], "log10_prefactor": 18.4}]}, "the_precursor_alone": {"about": "One dose and purge of the precursor on the clean face at 400 °C, in rev-vdW-DF2's simulation.", "gases_given_off_less_taken_up_per_nm2": {"H2(g)": 6.8, "Rh(MeCp)(chd)(g)": -1.7, "C6H6(g)": 0.38, "chd(g)": 0.0058}, "left_on_each_nm2": {"CCHCHC*": 2.4, "CCHCHCHC*": 1.7}, "one_of_its_routes": "Rh(MeCp)(chd)(g) → Rh(s) + C6H6(g) + CCHCHCHC* + 1/4 CCHCHC* + 11/4 H2(g)", "steps": [{"step": "Rh(MeCp)(chd)(g) → Rh(MeCp)(chd)*", "values": "as above"}, {"step": "Rh(MeCp)(chd)* → Rh(cyclo[C(CH2)CHCHCHCH])(chd)* + H*", "values": "as above"}, {"step": "Rh(cyclo[C(CH2)CHCHCHCH])(chd)* → Rh(chd)* + cyclo[C(CH2)CHCHCHCH]*", "values": "as above"}, {"step": "Rh(chd)* → Rh(cyclo[CH2CHCHCHCHCH])* + H*", "values": "as above"}, {"step": "Rh(cyclo[CH2CHCHCHCHCH])* → Rh* + cyclo[CH2CHCHCHCHCH]*", "values": "as above"}, {"step": "cyclo[CH2CHCHCHCHCH]* → C6H6* + H*", "values": "as above"}, {"step": "cyclo[C(CH2)CHCHCHCH]* → cyclo[C(CH)CHCHCHCH]* + H*", "values": "as above"}, {"step": "C6H6* → C6H6(g)", "rev-vdW-DF2": [2.39, 2.39, -7.8, -3.4, -0.4], "r²SCAN+rVV10": [2.81, 2.81, -12.3, -7.1, -3.5], "optB88-vdW": [2.21, 2.21, -5.9, -1.8, 1.0], "RPBE": [0.61, 0.61, 11.1, 12.2, 13.0], "log10_prefactor": 17.6}, {"step": "cyclo[C(CH)CHCHCHCH]* → cyclo[C(C)CHCHCHCH]* + H*", "values": "as above"}, {"step": "cyclo[C(C)CHCHCHCH]* → cyclo[C(C)CCHCHCH]* + H*", "values": "as above"}, {"step": "cyclo[C(C)CCHCHCH]* → CCHCHCHCC*", "values": "as above"}, {"step": "CCHCHCHCC* → CCHCHCHC* + C*", "values": "as above"}, {"step": "C* + H* → CH*", "times": "1/2", "values": "as above"}, {"step": "CH* + C* → CHC*", "times": "1/4", "rev-vdW-DF2": [0.45, 1.33, -1.1, 1.3, 3.1], "r²SCAN+rVV10": [0.57, 1.42, -2.1, 0.5, 2.4], "optB88-vdW": [0.45, 1.31, -1.0, 1.5, 3.2], "RPBE": [0.42, 1.3, -0.8, 1.6, 3.3], "bonds_at_the_saddle": "C–C 2.29 Å", "log10_prefactor": 13.0}, {"step": "CHC* + CH* → CHCHC*", "times": "1/4", "values": "as above"}, {"step": "CHCHC* + C* → CCHCHC*", "times": "1/4", "values": "as above"}, {"step": "2 H* → H2*, with no saddle by assumption", "times": "11/4", "values": "as above"}, {"step": "H2* → H2(g)", "times": "11/4", "values": "as above"}, {"step": "Rh* → Rh(s)", "values": "as above"}]}, "by_thermodynamics": {"about": "Each reactant's most favourable overall reaction by itself or with the film, whatever its rate, among the calculated solids and this network's gases, by rev-vdW-DF2's free energy at 300 °C.", "Rh(MeCp)(chd)": {"reaction": "Rh(MeCp)(chd)(g) → Rh(s) + 33/4 C(s) + 15/4 CH4(g)", "electronic energy, and free energy at 200, 300 and 400 °C with each gas at 1 bar, in eV": {"rev-vdW-DF2": [-4.95, -6.7, -7.03, -7.34], "r²SCAN+rVV10": [-5.11, -6.86, -7.19, -7.49], "optB88-vdW": [-5.15, -6.9, -7.22, -7.53], "RPBE": [-4.02, -5.77, -6.1, -6.41]}, "agreement": "The functionals agree on the sign at 300 °C, where they differ by up to 1.12 eV, or 16% of its mean size."}, "HCOOH": {"reaction": "HCOOH(g) → 3/4 CO2(g) + 1/4 CH4(g) + 1/2 H2O(g)", "electronic energy, and free energy at 200, 300 and 400 °C with each gas at 1 bar, in eV": {"rev-vdW-DF2": [-0.48, -0.78, -0.84, -0.9], "r²SCAN+rVV10": [-0.51, -0.81, -0.87, -0.93], "optB88-vdW": [-0.5, -0.8, -0.86, -0.92], "RPBE": [-0.62, -0.92, -0.98, -1.04]}, "agreement": "The functionals agree on the sign at 300 °C, where they differ by up to 0.14 eV, or 16% of its mean size."}}, "decomposition_in_the_gas": {"method": "Single points in Gaussian bases in our DFT code, on PBE0-D3(BJ) structures, for the single steps that a search with the learned potential OrbMol-v2 found likeliest. Saddles have transition-state theory's rates, and bonds that break without one a ceiling, from rejoining at every collision. The rates are for 10 Pa of the vapour in 100 Pa of N2, and are forward ones alone, so less is lost where the products rejoin. Surfaces, chains and routes of several steps aren't counted, and can be far faster. Against 5 measured rates of silanes' and aluminium alkyls' eliminations at high pressure, the rates were off by a mean factor of 18.1 in ωB97M-V, 19.8 in PBE0-D3(BJ) and 86.0 in r²SCAN-D4. As free-energy barriers, in ωB97M-V, 8 differences between them of over 0.2 eV (0.68 on average) were 29% off, and 100% had the right sign. So ωB97M-V missed our pass mark (tenfold, with differences under 50% off and 85% right in sign). No transition metal's rate was checked, nor the slowing at low pressure. These rates aren't in the simulation.", "Rh(MeCp)(chd)": {"fastest_at_400_°C": "Rh(MeCp)(chd) → Rh(MeCp) + chd", "doubts": ["A cyclic diene can pass its hydrogens to the metal and on to another ligand, or lose them as H2, in several steps, which the total lacks.", "Some of these results are doubtful; see the notes after them."], "log10 of a ceiling on the calculated channels' forward rate per second at 200, 300 and 400 °C": {"ωB97M-V": [-13.5, -7.5, -3.3], "PBE0-D3(BJ)": [-15.7, -9.3, -4.8], "r²SCAN-D4": [-18.0, -11.2, -6.4], "ωB97M(2)": [-20.7, -13.4, -8.3], "CCSD(T)": [-19.2, -12.2, -7.3]}, "notes_on_the_results": {"doubts": ["The fastest channel, Rh(MeCp)(chd) → Rh(MeCp) + chd, needs a change of spin, so its real rate may be lower by many powers of ten.", "ωB97M-V's energy of Rh(MeCp)(chd) → Rh(MeCp) + chd is 52 kJ/mol below CCSD(T)'s 373 (both electronic), so the main value is unsure."]}}, "HCOOH": {"fastest_at_400_°C": "HCOOH → H2O + CO", "log10 of the calculated channels' forward rate per second at 200, 300 and 400 °C": {"ωB97M-V": [-18.4, -13.1, -9.4], "PBE0-D3(BJ)": [-18.0, -12.8, -9.1], "r²SCAN-D4": [-16.7, -11.7, -8.2], "ωB97M(2)": [-18.3, -13.0, -9.3], "CCSD(T)": [-18.4, -13.1, -9.3]}}}}, "simulated_growth": {"about": "Simulated every 25 °C. Growth is the metal's atoms a nm² in the last cycle, and counts from 0.15. It's unlimited, as in chemical vapour deposition, if it's over 30 or if a dose of the precursor by itself still deposits over a quarter as much after 200 to 1,900 s of it, on the shared steps, which lack any traps or routes that this cycle's add. That deposit may then still be changing, by tenfold or more. What one reactant deposits otherwise is named at about that share, and etching is a net loss of the metal. Such rates assume an endless supply of gas. Self-limited growth needn't be saturated, since the cycle may clear the residues that stop a reactant by itself. A window is where growth is self-limited, the metal's share of the deposit is within 9 at.% of the film's, the precursor doesn't go on depositing with its residues, and no foreign solid is named. One is named only if it's favoured at the end of every dose (in unlimited growth, of the precursor's), among the elements and the incomplete set of compounds, nearly all binary, that were calculated. The face also has to hold over one atom a nm² of each of its foreign elements, even if only in whole ligands, so a solid may be favoured within a window too. Of several, the one that gains most for each of its atoms is named, though another may be more stable. Where the cycles swing, and no solid passes that test in all of them, one that passes it in over half of them is named. Wherever growth passed those tests as self-limited, up to five cycles were also run with the precursor's dose 100 times as long, and likewise with that of any co-reactant with Al or Zn. The precursor's part of a deposit is its metal, and that co-reactant's is all the rest. Unless that part was then under 4.5 atoms a nm², or under 7.5 times the usual growth, whole runs followed with the dose 10 and 100 times as long, and one that swings gives its mean. A rise from one length to the next is steep if each usual dose's length adds over 0.15 atoms a nm², and over a quarter of the usual growth. Growth doesn't count as self-limited where that part passes 45 atoms a nm² (80 for the precursor on a metal, with a co-reactant of Si or B, or with one of Al or Zn where the precursor alone deposits under 0.15) with or after a steep rise, even if it then levels off. Where the hundredfold dose gave under 45, but over 13.5 and over 22.5 times the usual growth, a dose 1,000 times as long was run too, which counts only if its own rise is steep. All those runs start from the clean face, which a longer dose can poison sooner, so a rise can be missed. The amounts are given up to 400 °C, and not for the further runs. All four functionals put every checked deposition from a halide, a carbonyl or RuO4 too far uphill, by about half of its enthalpy's mean size, so a lack of growth, or etching, may be false even where they agree.", "doubt": "The precursor's carbon has no sink in the model's main runs, so any that stays shuts the face, and limits the growth by assumption. A lack of deposition by the precursor alone, or a window's upper end, is therefore no sign that it's stable. In the other limit, if its carbon can also become graphite with no barrier, which may be too easy, the precursor alone first goes on depositing at 375 °C in rev-vdW-DF2. Only bare C atoms and chains become graphite, so any other fragments can jam the face, and delay that by over 100 K.", "rev-vdW-DF2": {"outcomes": {"50 to 400 °C": "no growth of Rh, with solid C favoured", "425 °C": "self-limited growth, with solid C favoured", "450 to 650 °C": "self-limited growth"}, "°C": [100, 150, 200, 250, 300, 350, 400], "Rh in a cycle": [0, 0, 0, 0, 0, 0, 0.15], "Rh from the precursor alone, with no sink for its carbon": [0, 0, 0, 0, 0, 0, 0], "Rh from the precursor alone, if its residues can form solids, and its carbon graphite, with no barrier": [0, 0, 0, 0, 0, 0, 2.4], "where_the_layer_swings_from_cycle_to_cycle_so_that_the_last_ones'_mean_is_given": "425 °C", "C left in broken ligands by its first dose": [17, 18, 19, 19, 19, 18, 18], "at_400_°C_where_the_cycles_give_no_growth": {"left_on_each_nm2": {"CCHCHC*": 2.3, "CCHCHCHC*": 1.6, "O*": 1.2, "C*": 0.26}, "most_limiting_step": "CH* + O* → HCO*, in the dose and purge of HCOOH. Its barrier on the bare face is 1.68 eV. Made ten times faster both ways, it raises the growth a few cycles later from 0.15 to 1, the most of 37 tried that pile up no residue. Over the last 20 of 200 more cycles the mean growth is 0.98 with that haste, and 0.15 without."}}, "r²SCAN+rVV10": {"outcomes": {"50 to 425 °C": "no growth of Rh, with solid C favoured", "450 to 500 °C": "self-limited growth, with solid C favoured", "525 to 650 °C": "self-limited growth"}, "°C": [100, 150, 200, 250, 300, 350, 400], "Rh in a cycle": [0, 0, 0, 0, 0, 0, 0], "Rh from the precursor alone, with no sink for its carbon": [0, 0, 0, 0, 0, 0, 0], "Rh from the precursor alone, if its residues can form solids, and its carbon graphite, with no barrier": [0.013, 0, 0, 0, 0, 0, 2.7], "C left in broken ligands by its first dose": [18, 18, 19, 19, 19, 19, 19], "at_400_°C_where_the_cycles_give_no_growth": {"left_on_each_nm2": {"CCHCHCHC*": 2.2, "CCHCHC*": 1.9, "O*": 1.3}, "most_limiting_step": "C* + O* → CO*, in the dose and purge of HCOOH. Its barrier on the bare face is 2.03 eV. Made ten times faster both ways, it raises the growth a few cycles later from 0.0024 to 0.0038, the most of 33 tried that pile up no residue. Over the last 20 of 200 more cycles the mean growth is 0.0036 with that haste, and 0.0023 without."}}, "optB88-vdW": {"outcomes": {"50 to 350 °C": "no growth of Rh, with solid C favoured", "375 to 400 °C": "self-limited growth, with solid C favoured", "425 to 650 °C": "self-limited growth"}, "°C": [100, 150, 200, 250, 300, 350, 400], "Rh in a cycle": [0, 0, 0, 0, 0, 0.015, 1.6], "Rh from the precursor alone, with no sink for its carbon": [0, 0, 0, 0, 0, 0, 0], "Rh from the precursor alone, if its residues can form solids, and its carbon graphite, with no barrier": [0, 0, 0, 0, 0, 0.021, 2.7], "where_the_layer_swings_from_cycle_to_cycle_so_that_the_last_ones'_mean_is_given": "325 °C", "C left in broken ligands by its first dose": [16, 17, 19, 19, 19, 19, 18], "at_350_°C_where_the_cycles_give_no_growth": {"left_on_each_nm2": {"CCHCHCHC*": 3.2, "O*": 1.8, "CCHCHC*": 0.74}, "most_limiting_step": "None was confirmed. Making HCOOH* → HCOO* + H* ten times faster both ways raises the growth a few cycles later from 0.014 to 0.065, the most of 36 tried that pile up no residue, but that gain fades. Over the last 20 of 200 more cycles the mean growth is 0.013 with that haste, and 0.013 without. No other step was followed so long."}}, "RPBE": {"outcomes": {"50 to 650 °C": "no growth of Rh"}, "°C": [100, 150, 200, 250, 300, 350, 400], "Rh in a cycle": [0, 0, 0, 0, 0, 0, 0], "Rh from the precursor alone, with no sink for its carbon": [0, 0, 0, 0, 0, 0, 0], "Rh from the precursor alone, if its residues can form solids, and its carbon graphite, with no barrier": [0, 0, 0, 0, 0, 0, 0], "C left in broken ligands by its first dose": [0, 0, 0, 0, 0, 0, 0], "at_400_°C_where_the_cycles_give_no_growth": {"left_on_each_nm2": {"O*": 1.8}, "most_limiting_step": "Rh(MeCp)(chd)* → Rh(cyclo[C(CH2)CHCHCHCH])(chd)* + H*, in the dose and purge of Rh(MeCp)(chd). Its barrier on the bare face is 0.53 eV. Made ten times faster both ways, it raises the growth a few cycles later from 7.6e-07 to 5.6e-06, the most of 48 tried that pile up no residue. Over the last 20 of 200 more cycles the mean growth is 5.6e-06 with that haste, and 7.6e-07 without."}}, "rev-vdW-DF2, if every adsorbate crowds every other": {"50 to 400 °C": "no growth of Rh, with solid C favoured", "425 °C": "self-limited growth, with solid C favoured", "450 to 650 °C": "self-limited growth"}}, "one_simulated_cycle": {"about": "The mean of the last 25 of the 100 cycles, which swing, of rev-vdW-DF2's simulation at 425 °C, on each nm². Only the largest amounts are given.", "doses": [{"dose": "Rh(MeCp)(chd)", "gases_given_off_less_taken_up": {"H2(g)": 2.1, "Rh(MeCp)(chd)(g)": -0.73, "C6H6(g)": 0.37, "chd(g)": 0.0073, "CO(g)": 0.0066}, "left_after_its_purge": {"CCHCHC*": 2.9, "CCHCHCHC*": 1.3}}, {"dose": "HCOOH", "gases_given_off_less_taken_up": {"HCOOH(g)": -380000, "H2(g)": 370000, "CO2(g)": 370000, "CO(g)": 5700, "H2O(g)": 5700, "C6H6(g)": 0.027, "CH4(g)": 0.007}, "left_after_its_purge": {"C*": 1.8, "CCHCHC*": 1.8, "CCHCHCHC*": 0.55}}]}, "simulated_window_up_to_400_°C": {"rev-vdW-DF2": "none", "r²SCAN+rVV10": "none", "optB88-vdW": "none", "RPBE": "none", "agreement": "No functional has one.", "rev-vdW-DF2, if every adsorbate crowds every other": "none", "self-limited growth, without the window's other conditions": {"rev-vdW-DF2": "none", "r²SCAN+rVV10": "none", "optB88-vdW": "375 to 400 °C", "RPBE": "none"}}}